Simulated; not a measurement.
{"formula": "ScMg2Ag", "space_group": "I4/mmm", "property": "optical response and colour of a metal", "method": {"name": "r²SCAN", "program": "dft", "known_error": "In our tests on 21 metals, its reflectance near 633 nm missed the measured one by 4 percentage points in the median, but by 19 to 28 in copper, TiN and AuAl₂, and in an earlier test by 38 in VN."}, "notes": ["The spectrum is that of independent particles, without local fields or spin–orbit coupling. The free electrons' damping isn't calculated, but taken as 0.1 eV. The transitions between bands are smeared by 0.1 eV, and their lifetimes, which would smooth peaks and dips, are left out.", "A reflectance is a flat surface's at normal incidence, and the colour is that of its mirror reflection in daylight. They and ε are means over polarisations. The film is free-standing and has that mean ε, and the sunlight is AM1.5G. The sphere is far smaller than the wavelength, and a value for a range is a mean over photon energy.", "r²SCAN puts the filled d bands of Ag too high, so any transitions from them begin too low, in a true metal by some tenths of an eV.", "The lowest plasmon is taken as the first energy at which ε₁ rises through zero with an ε₂ under 2, or under 5 if that zero is sharp. The strongest peak of energy loss can lie far higher. Over 8 eV ε₁ often grazes zero, so the plasmon can be many eV wide, and another zero could have counted. Its energy hasn't been tested against measurement."], "caution": "The crystal's structure or ground state is in some doubt; see the notes after the results.", "structure": {"cell": {"a": 4.92, "c": 13.65}, "sites": [["Sc", "4e", 0, 0, 0.1386], ["Mg", "4c", 0, 0.5, 0], ["Mg", "4e", 0, 0, 0.3667], ["Ag", "4d", 0, 0.5, 0.25]], "relaxed_in": "r²SCAN", "starting_structure": "a calculated one from the Alexandria database"}, "values": {"unscreened_plasma_energy_of_free_electrons_eV": 4.03, "least_unscreened_plasma_energy_over_polarisations_eV": 3.41, "polarisation_of_plasmon_and_onset": "across c", "lowest_plasmon_eV": 11.32, "interband_onset_eV": null, "reflectance_percent": {"450 nm": 53, "550 nm": 59, "633 nm": 63, "650 nm": 62}, "permittivity_at_633_nm": {"ε1": -8.5, "ε2": 16}, "interband_ε2": {"0.5 eV": 77, "0.75 eV": 56, "1 eV": 38, "1.25 eV": 27, "1.5 eV": 21, "2 eV": 15, "3 eV": 9.4, "5 eV": 5.9}, "plasmonic_quality_−ε1/ε2_at_633_nm": 0.52, "colour_CIELAB": {"L*": 81, "a*": 2, "b*": 6, "C*": 6}, "sunlight_absorbed_by_an_opaque_piece_percent": 36, "daylight_through_a_10_nm_film_percent": 32, "width_of_hyperbolic_range_eV": 0.0, "absorption_of_a_small_sphere_in_water_um2_per_um3": {"400 to 700 nm": 22, "700 to 1350 nm": 5.6}, "mean_interband_ε2_from_800_to_2500_nm": 41}, "ground_state": {"method": "r²SCAN", "program": "dft", "energy_above_hull_meV_per_atom": 0, "magnetic_order": "none"}, "notes_on_the_results": {"notes": ["The free electrons' plasma energy is 4.03 eV (4.3 across c and 3.4 along c). The plasmon is given for light polarised across c, where the crystal conducts best. With the transitions between bands, the lowest plasmon lies at 11.32 eV, where that polarisation's ε₁ rises through zero and ε₂, with the free electrons' part, is 0.42.", "Up to 8 eV, the mean ε₂ of the transitions between bands has a local peak of 9.5 at 4.4 eV. For light polarised across c, the ε₂ of the transitions between bands is already over 1 at 0.3 eV, the lowest energy that is looked at, so no onset is given. A clear window, in which it stays under 1 just above the plasmon, is looked for only where the plasmon lies under 5 eV.", "At 633 nm, by axis, ε is −5.0 + 17i across c and −15 + 15i along c. Depending on the polarisation, it reflects 57% across c and 73% along c, a contrast of 16 points.", "Between 0.5 and 5 eV, a small sphere of it in water absorbs with its most prominent peak at 3.79 eV, where its cross-section for each volume is 60 μm² per μm³ and ε is −2.9 + 6.4i for the polarisation that absorbs most. By 5 eV that cross-section has risen further, to 89. The sphere's plasmon needs ε₁ near −3.5 and a small ε₂.", "From 0.35 eV to 0.40 eV, ε₁ is negative for one polarisation and positive for another. But to count as hyperbolic it has to be larger in size than ε₂ in both, and no such range is 0.05 eV wide. Within that stretch it comes nearest at 0.36 eV, where ε is −82 + 96i across c and 3.4 + 141i along c.", "The remaining notes are on the crystal's structure and ground state.", "The crystal's relaxation moved far from the starting structure."]}, "run_times": {"this_property": ["r²SCAN single point with independent-particle optics (8 atoms, 400 k-points, 200-point k-mesh for the optics, 109 bands, k·p interpolation between the k-points): 36 s on 4 vCPUs (AMD EPYC)."]}}